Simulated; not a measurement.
{"formula": "Hf2Ni2AlBi", "space_group": "I-42d", "property": "piezoelectric response", "method": {"name": "r²SCAN, from the Berry phases and stresses of strained cells, the Born charges and the vibrations at Γ, at 0 K", "program": "dft", "known_error": "In our tests of r²SCAN on three crystals like wurtzite, d₃₃ was 2 to 20% from the measured one, and a soft crystal's coefficients, or those whose electrons' and atoms' parts largely cancel, can be much further off."}, "notes": ["The coefficients are the independent ones of one domain, in Voigt's notation, with x along a and y in the plane of a and b. e is for a held strain, and d for a free crystal. Both change sign in the inverted crystal.", "The values leave out spin–orbit coupling.", "The remaining notes are on the crystal's structure and ground state.", "Without spin–orbit coupling, the gap in r²SCAN of a compound of Pb, Bi or Po can be far wider than the real one, as it is in PbTe and Bi₂Te₃."], "caution": "Some of these results are doubtful; see the notes after them.", "structure": {"cell": {"a": 6.054, "c": 12.095}, "sites": [["Hf", "8c", 0, 0, 0.242], ["Ni", "8d", 0.2377, 0.25, 0.125], ["Al", "4a", 0, 0, 0], ["Bi", "4b", 0, 0, 0.5]], "relaxed_in": "r²SCAN", "starting_structure": "a calculated one from the Open Quantum Materials Database"}, "values": {"largest_longitudinal_e_C_per_m2": 0.06, "largest_longitudinal_d_pC_per_N": 0.4, "largest_shear_d_pC_per_N": 1.0, "size_of_hydrostatic_d_pC_per_N": 0.0, "largest_longitudinal_g_mV_m_per_N": 1.8, "largest_thickness_coupling_k2_percent": 0.0, "largest_shear_thickness_coupling_k2_percent": 0.0, "largest_clamped_film_e31f_C_per_m2": 0.08, "largest_harvesting_figure_GPa": 0.03, "e_C_per_m2": {"e14": -0.07, "e36": -0.01}, "d_pC_per_N": {"d14": -1.0, "d36": -0.1}, "elastic_constants_GPa": {"C11": 249, "C12": 73.7, "C13": 69.9, "C33": 244, "C44": 74.9, "C66": 74.7}}, "ground_state": {"method": "r²SCAN", "program": "dft", "energy_above_hull_meV_per_atom": 4, "magnetic_order": "none"}, "notes_on_the_results": {"notes": ["The longitudinal e is largest in size along (x, y, z) = (0.58, 0.58, 0.58), at −0.06 C/m². Of that, +0.12 comes from the electrons with the atoms held, and −0.18 from the atoms' shifts.", "A plate's most nearly longitudinal thickness vibration has a coupling k² of under 0.1%, however the plate is cut. A shear thickness vibration's k² is under 0.1% in any cut.", "In a film that its substrate holds in the plane, the transverse coefficient e₃₁,f, which is the charge on its faces for a stretch in the plane, is up to 0.08 C/m² in size, with the film's normal along (x, y, z) = (0.36, 0.83, 0.43). With that normal, e₃₁,f is +0.08 C/m² for a stretch along (x, y, z) = (−0.65, −0.11, 0.76), against −0.01 for one across that. Of the +0.08, −0.11 comes from the electrons with the atoms held, and +0.19 from the atoms' shifts, to which the vibration at 183 cm⁻¹ (73% Ni and 19% Hf, by kinetic energy) gives +0.10. The harvesting figure e₃₁,f²/ε is under 0.1 GPa.", "In size, the largest longitudinal d is 0.4 pC/N, along (x, y, z) = (0.58, 0.58, 0.58). The largest voltage coefficient g of a plate with electrodes on its faces, which is d over the free crystal's permittivity, both along its normal, is 1.8 mV m/N, along (x, y, z) = (0.58, 0.58, 0.57). The largest shear coefficient of any cut is 1.0 pC/N in size, with the field along a, and the shear in the plane normal to the field. The crystal isn't polar, so an equal pressure on all sides gives no polarisation.", "No total e here reaches 0.1 C/m², and two programs' values can differ by 0.02 C/m², so e and the figures that follow from it are rough."]}, "run_times": {"this_property": ["r²SCAN DFPT Γ-point phonons, permittivity and Born charges with their ground state (12 atoms, 200 k-points, further k-points of its own for the field's response): 4.8 min on 16 vCPUs (AMD EPYC).", "r²SCAN single point with Berry-phase polarisation (12 atoms, 8×8×8 k-mesh): 1.7 min on 4 vCPUs (Intel Xeon).", "r²SCAN single point with Berry-phase polarisation, 4 runs (12 atoms, 8×8×8 k-mesh): 28 to 39 s each on 16 vCPUs, summing to 2.2 min.", "Together these used 2.0 vCPU-hours."]}}